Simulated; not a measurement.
{"formula": "VI2Br", "space_group": "C2/m", "property": "relaxed structure and formation energy", "method": {"name": "r²SCAN+U+rVV10 (U = 1 eV on V)", "program": "our DFT code", "known_error": "On oxides and halides with a U in our tests, it missed measured formation enthalpies by 0.03 eV per atom and volumes by 2% on average. Its competing phases and elements may have used any of our builds. Put on one zero, their energies agreed within 0.13 meV per atom in nine of ten, but about one magnetic run in fifty ended in another state."}, "notes": ["A learned potential took the relaxation's first steps, and DFT finished it. No distortion of lower symmetry was looked for, except any that an order of spins or orbitals brings, so the crystal may be unstable against one.", "The values with spin–orbit coupling rest on a further run, with no atom moved and the spins started along c. All the others leave it out. In our tests on six compounds, our DFT code and VASP differed by 0.01 eV per atom on average in the coupling's effect on the formation energy.", "The hull is built from a list of measured and predicted phases of these elements, in the same method. Most of those were relaxed by a learned potential and then loosely by DFT, which in a few left the potential's cell as it was.", "The energies of the metals with a U, and of O₂, F₂ and Cl₂, each have a shift that is fitted to measured formation enthalpies.", "The formation energy is relative to V's fitted energy, solid I₂ and solid Br₂.", "In our tests on five chlorides and bromides, the gap in r²SCAN with a U was up to 1.5 eV too narrow.", "r²SCAN+U+rVV10 can choose the wrong magnetic order, or give one to a crystal that really has none."], "caution": "Some of these results are doubtful; see the notes after them.", "values": {"formation_energy_eV_per_atom": -0.729, "energy_above_hull_meV_per_atom": 17, "band_gap_eV": 0.51, "gap_is_direct": true, "least_direct_gap_eV": 0.51, "density_g_per_cm3": 4.8, "volume_Å3_per_atom": 33.28, "magnetic_order": "ferromagnetic", "kind_of_order_is_decided_in_this_method": false, "net_moment_μB_per_formula_unit": 2.0, "formation_energy_with_spin_orbit_eV_per_atom": -0.718, "band_gap_with_spin_orbit_eV": 0.44, "dimensions_of_bonding": 2, "is_polar": false, "nearest_neighbours_Å": {"V–Br": 2.58, "V–I": 2.71}, "neighbours": {"V": "2 Br at 2.58 Å and 4 I (2 at 2.71 and 2 at 2.80 Å) [VBr₂I₄ octahedron, angles 85 to 95°]", "I": "2 V at 2.71 and 2.80 Å (93° apart)", "Br": "2 V at 2.58 Å (95° apart)"}, "shortest_distances_of_other_pairs_Å": {"V–V": 3.8}, "lowest_mixture_of_other_formulas": [{"formula": "VI3", "space_group": "P-1", "share_of_atoms": 0.5, "formation_energy_eV_per_atom": -0.585, "structure_is_by_analogy": true}, {"formula": "VBr2", "space_group": "P-3m1", "share_of_atoms": 0.375, "formation_energy_eV_per_atom": -1.209, "structure_is_from": "the Materials Project"}, {"formula": "I2", "share_of_atoms": 0.125}], "energy_above_that_mixture_meV_per_atom": 17}, "structure": {"cell": {"a": 6.986, "b": 11.45, "c": 7.065, "beta": 109.6}, "sites": [["V", "4g", 0, 0.1661, 0], ["I", "8j", 0.2474, 0.1742, 0.7599], ["Br", "4i", 0.2093, 0, 0.2199]], "relaxed_in": "r²SCAN+U+rVV10 (U = 1 eV on V)", "before_relaxation": {"source": "a calculated one, made by putting other elements into a structure from the Materials Project or the Crystallography Open Database and relaxing it with the learned potential PET-OMat", "space_group": "C2/m", "cell": {"a": 7.165, "b": 11.687, "c": 7.444, "beta": 107.86}, "sites": [["V", "4g", 0, 0.1643, 0], ["I", "8j", 0.245, 0.18, 0.7761], ["Br", "4i", 0.1869, 0, 0.2037]]}}, "notes_on_the_results": {"notes": ["Through its 4 I and 2 Br, V shares edges with 3 V.", "The strongest bonds, judged by their lengths, form layers, and the shortest contact between those is I–I at 4.07 Å.", "Another structure of this formula, one from OQMD in space group Amm2, lies 30 meV per atom above the crystal.", "The magnetic order is undecided, since the lowest states are too close to rank with confidence.", "The gap depends on the order: in r²SCAN+U+rVV10 and on the same k-points, another state, with opposed spins and no net moment, has a gap that is 0.22 eV wider.", "Occupations of the d shells' natural orbitals, out of 1 for each spin, with U = 1 eV on V: V, majority 0.99 × 2, 0.41, 0.30, 0.19 and minority 0.25, 0.23, 0.08, 0.05 × 2.", "The electrons with a U may settle in several states, and this is the lowest that a search found in this cell.", "The band gap is direct, at the zone-boundary point k = (0, 1, 0). Both edges of the gap belong to the majority spin. The valence bands are as high at a point near k = (0.18, 1, −0.17), to within 0.01 eV. Here k is in the reciprocal axes of the conventional cell.", "Spin–orbit coupling changes the gap by at most a third, and on average narrows the direct gaps by under a third of the least one, so the bands are taken not to be inverted by it."]}, "run_times": {"relaxation_and_ground_state": ["Our DFT code, r²SCAN+U+rVV10 single point, 22 runs: from 9 s (8 atoms, 45 k-points, light settings) to 1.7 min (32 atoms, 12 k-points, spin-polarised, light settings) on 4 vCPUs, summing to 15 min.", "Our DFT code, r²SCAN+U+rVV10 search for the lowest filling of the orbitals, 2 runs (8 atoms, spin-polarised, light settings): 34 s (12 k-points) and 6.4 min (8 k-points) on 4 vCPUs (Intel Xeon 6975P-C).", "Our DFT code, r²SCAN+U+rVV10 relaxation, 3 runs (8 atoms, spin-polarised): from 57 s (84 k-points, 2 steps) to 2.5 min (63 k-points, 8 steps) on 4 vCPUs (Intel Xeon), summing to 4.6 min.", "Our DFT code, r²SCAN+U+rVV10 relaxation (16 atoms, 80 k-points, spin-polarised, 4 steps): 5 s on one H100 GPU.", "Our DFT code, r²SCAN+U+rVV10 single point with band energies, 4 runs (8 atoms, spin-polarised): from 20 s (45 k-points, bands at 14 k-points) to 60 s (160 k-points, bands at 150 k-points) on 4 vCPUs, summing to 2.4 min.", "Our DFT code, r²SCAN+U+rVV10+SOC single point with band energies, 2 runs (8 atoms, 45 k-points): 11 s (bands at 14 k-points) and 15 s (with a search for the band edges over many further k-points) on 16 vCPUs (AMD EPYC 9R45).", "Together these used 2.1 vCPU-hours and 5 s of an H100."]}}